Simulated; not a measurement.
{"formula": "ZnSiN2", "space_group": "I-42d", "property": "dielectric response", "method": {"name": "r²SCAN perturbation theory, at 0 K", "program": "dft", "known_error": "In our tests against measurements, in r²SCAN, electronic permittivities of main-group and closed-shell compounds were typically 4% too high (65 crystals), and static ones under 20 were 4% off (85, mostly measured at room temperature)."}, "notes": ["The indices and the reflectance, at normal incidence, hold well below the gap and above the vibrations, and the polarisability is by Clausius and Mossotti's relation. A single permittivity is a mean over directions, and the single index and the reflectance follow from the mean electronic permittivity. The principal indices are listed lowest first, and the birefringence is their spread.", "Tensors have x along a and y in the plane of a and b, and a Born tensor is that of the atom at its site's listed position, with a row for each direction of the field.", "The listed frequencies are harmonic, at Γ and transverse, with each degenerate set given once. Stability away from Γ wasn't calculated.", "The static permittivity is for a cell that keeps its shape, so it leaves out any part from a piezoelectric strain.", "The remaining notes are on the crystal's structure and ground state.", "The gap in r²SCAN is typically 20 to 30% too narrow, by our tests."], "caution": "Some of these results are doubtful; see the notes after them.", "values": {"static_permittivity": 9.23, "electronic_permittivity": 4.85, "ionic_permittivity": 4.38, "refractive_index": 2.2, "principal_refractive_indices": [2.181, 2.213, 2.213], "birefringence": 0.032, "reflectance_below_the_gap": 0.141, "electronic_polarisability_Å3_per_formula_unit": 5.49, "static_permittivity_tensor": [[9.2, 0, 0], [0, 9.2, 0], [0, 0, 9.28]], "electronic_permittivity_tensor": [[4.9, 0, 0], [0, 4.9, 0], [0, 0, 4.76]], "born_charges_e": [{"site": "Zn", "mean": 1.95, "tensor": [[2.03, -0.02, 0], [0.02, 2.03, 0], [0, 0, 1.79]]}, {"site": "Si", "mean": 3.22, "tensor": [[3.17, 0.07, 0], [-0.07, 3.17, 0], [0, 0, 3.33]]}, {"site": "N", "mean": -2.59, "tensor": [[-2.5, 0, 0], [0, -2.7, 0.51], [0, 0.43, -2.56]]}], "infrared_active_frequencies_cm-1": [185, 228, 292, 485, 508, 567, 718, 875, 894], "permittivity_that_each_adds": [0.0, 0.35, 0.81, 0.0, 0.49, 0.79, 1.08, 0.49, 0.37], "other_optical_frequencies_cm-1": [187, 590, 599, 659, 736, 891], "highest_polar_longitudinal_frequency_cm-1": 1020}, "measured": ["Measured on ZnSiN2 (Pna21): refractive index 2.179 (film, at 676.4 nm, in the basal plane, TE min guided mode, assumed to be n_x).", "Measured on ZnSiN2 (Pna21): refractive index 2.205 (film, at 676.4 nm, along c, TE max guided mode, assumed to be n_z)."], "structure": {"cell": {"a": 4.441, "c": 8.299}, "sites": [["Zn", "4a", 0, 0, 0], ["Si", "4b", 0, 0, 0.5], ["N", "8d", 0.3062, 0.25, 0.125]], "relaxed_in": "r²SCAN", "starting_structure": "a calculated one from the Alexandria database"}, "ground_state": {"method": "r²SCAN", "program": "dft", "energy_above_hull_meV_per_atom": 7, "magnetic_order": "none"}, "notes_on_the_results": {"notes": ["The k-mesh may be coarse for the vibrations. It wasn't refined further, since a small error in their forces would change the static permittivity by under 4%.", "Of the 4.38 that the ions add to the mean permittivity, 1.08 comes from the vibration at 718 cm⁻¹ (kinetic energy 52% N and 48% Si), 0.81 from that at 292 cm⁻¹ (45% Zn, 33% Si and 22% N) and 0.79 from that at 567 cm⁻¹ (78% N and 20% Si). The lowest vibration that adds 0.1 or more is at 228 cm⁻¹ (45% Zn, 35% Si and 20% N), and adds 0.35. The polar vibrations' mean frequency, weighted by what each adds and taken over inverse squares, is 429 cm⁻¹.", "The lowest optical vibration's kinetic energy is 93% Zn, and the highest one's 78% N and 22% Si.", "The remaining notes are on the crystal's structure and ground state.", "The crystal lies 7 meV per atom above another structure of this formula, one from the Materials Project in space group Pna2_1."]}, "run_times": {"this_property": ["r²SCAN DFPT Γ-point phonons, permittivity and Born charges with their ground state (8 atoms, 5×5×5 k-mesh, further k-points of its own for the field's response): 27 s on 4 vCPUs (AMD EPYC)."]}}